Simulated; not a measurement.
{"formula": "GaSb", "space_group": "F-43m", "property": "the elastic constants, and the bulk, shear and Young's moduli", "method": {"name": "small strains, starting from the crystal as relaxed in AM05", "program": "VASP 6.6.1", "run_in": "AM05", "as_run": ["VASP strained the relaxed crystal, in AM05."], "in_general": "The cell is strained slightly along each independent direction, its atoms are relaxed, and the elastic constants are read from the stresses, in the ground state's own method and magnetic order. The moduli are Hill's means for a dense polycrystal at 0 K. They say how a perfect crystal gives at first, and nothing of when it yields or breaks. Our DFT code, VASP or ABINIT gives the forces and stresses, and our own scripts fit the constants to them. Outside our DFT code they also relax the atoms, and they correct VASP's stress for its cutoff."}, "notes": ["VASP strained the relaxed crystal, in AM05."], "values": {"bulk_modulus_in_GPa": 50, "shear_modulus_in_GPa": 32, "Young's_modulus_in_GPa": 78}, "structure": {"cell": {"a": 6.126}, "sites": [["Ga", "4a", 0, 0, 0], ["Sb", "4c", 0.25, 0.25, 0.25]], "relaxed_in": "AM05", "starting_structure": "a calculated one from the Materials Project"}, "notes_on_the_results": {"notes": ["Elastic constants in GPa (atoms relaxed under strains of about 2%): C₁₁ = 79.4, C₁₂ = 34.6, C₄₄ = 40.0.", "A polycrystal, by Hill's mean: bulk modulus 49.5 GPa, shear modulus 31.7 GPa, Young's modulus 78.4 GPa, Poisson's ratio 0.24."]}, "run_times": {"this_calculation": ["The learned potential PET-OMat, finite-difference Hessian to precondition DFT's relaxation, 2 runs (2 atoms): 8 to 9 s each on 4 vCPUs (AMD EPYC).", "VASP, AM05 relaxation in a fixed cell for the elastic constants, 2 runs (2 atoms, 19×19×19 k-mesh, 3 steps): 5.1 min each on 16 vCPUs (AMD EPYC).", "Together these used 2.7 vCPU-hours."]}}